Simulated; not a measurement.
{"formula": "ScAl7N8", "space_group": "Cm", "property": "a calculation that gave no result", "of": {"calculation": "a search for hops in a learned potential", "settings": {"ion": "Sc", "by": "interstitial"}}, "method": {"name": "a search for hops in a learned potential, for the crystal as relaxed in r²SCAN", "program": "UPET 0.3.1, and the DFT code"}, "notes": ["The remaining notes are on the crystal's structure and ground state.", "The gap in r²SCAN is typically 20 to 30% too narrow, by our tests."], "structure": {"cell": {"a": 10.037, "b": 6.321, "c": 7.426, "beta": 132.42}, "sites": [["Sc", "2a", 0, 0, 0], ["Al", "2a", 0.0914, 0, 0.6677], ["Al", "2a", 0.5068, 0, 0.0055], ["Al", "2a", 0.5827, 0, 0.6645], ["Al", "4b", 0.2544, 0.253, 0.5017], ["Al", "4b", 0.3413, 0.2476, 0.1728], ["N", "2a", 0.2063, 0, 1.0004], ["N", "2a", 0.2828, 0, 0.6683], ["N", "2a", 0.7004, 0, 0.0034], ["N", "2a", 0.762, 0, 0.6476], ["N", "4b", 0.0329, 0.2643, 0.1804], ["N", "4b", 0.4455, 0.2523, 0.5033]], "relaxed_in": "r²SCAN", "starting_structure": "an ordered model of a disordered alloy, made by putting other elements into a structure from the Materials Project or the Crystallography Open Database and relaxing it with the learned potential PET-OMat"}, "ground_state": {"method": "r²SCAN", "program": "dft", "energy_above_hull_meV_per_atom": 84, "magnetic_order": "none"}, "notes_on_the_results": {"notes": ["No barrier is given for interstitial Sc, since the search in the learned potential failed to reach the saddle of a hop that may decide the barrier, and a second search, in PET-OMat, gave no sound path either. So DFT had no sound path to calculate. The search ran in the learned potential PET-MAD, in a supercell of 64 atoms that repeats every 9.8 Å, with the crystal's lattice held. The interstitial and its saddles were then relaxed again in a cell of 320 atoms (14.9 Å), whose energies are given. The potential has no notion of charge. The interstitial can rest in several forms. The lowest turned up only along one of the paths, and is at (0.56, 0.00, 0.71), with 3 N at 1.97 to 2.10 Å, 2 more N at 2.31 to 2.46 Å and 4 Al at 2.50 to 2.89 Å (1 atom of Al has moved 2.1 Å). Form A, which is 0.02 eV higher, is at (0.23, 0.50, 0.27), with 5 N at 2.00 to 2.20 Å and 6 Al at 2.46 to 2.81 Å (1 atom of Al has moved 1.0 Å). Form B, which is 0.47 eV higher, is at (0.04, 0.50, 0.40), with 5 N at 1.91 to 2.23 Å and 6 Al at 2.46 to 2.80 Å (1 atom of Al has moved 1.0 Å). Form C, which is 0.69 eV higher, is at (0.04, 0.31, 0.88), with 5 N at 1.97 to 2.26 Å and 5 Al at 2.52 to 2.80 Å (1 atom of Al has moved 1.0 Å). Energies are counted from the interstitial's lowest form. The interstitial's lowest hops are one from form A to form C, of 2.48 Å along ⟨112⟩, with its saddle at 1.65 eV; one from form B to form C, in which 2 atoms move together, by 3.64 and 2.28 Å, at 1.71 eV (3.80 in the smaller cell); one from form C to form C, of 2.45 Å along b, at 1.75 eV; one from form C to form C, in which 2 atoms move together, by 2.28 and 2.28 Å, at 1.80 eV; one from form A to form B, of 2.65 Å in the ac plane, at 2.61 eV (3.46 in the smaller cell). Of 25 candidate hops, 15 were followed to a saddle, and 4 of those proved to be several hops in a row. As the potential relaxes them, without DFT, the hops that it followed to a saddle cross the crystal along b at 1.71 eV, which is at best an upper limit. That figure doesn't count as a value. Halfway along, and roughly relaxed by the potential in the smaller cell, one hop whose saddle wasn't reached lies at 1.30 eV. The search broke down there, so that is no result. Its band had its highest image at 19.31 eV when given up, which is no result either. The search was then repeated with PET-OMat as the potential. As the potential relaxes them, without DFT, the hops that it followed to a saddle cross the crystal along b at 2.10 eV, which is at best an upper limit. That figure doesn't count as a value. Halfway along, and roughly relaxed by the potential in the smaller cell, 2 hops whose saddles weren't reached lie at 0.89 eV (though its saddle is probably over 1.38) and 0.93 eV (though its saddle is probably over 1.38). The search broke down there, so that is no result. Their bands had their highest images at 65.17 eV and 104.38 eV when given up, which is no result either. Every barrier, place, length and energy here, but the perfect crystal's, comes from structures that the learned potential relaxed and DFT didn't. Fixed settings of the search for hops, unless a run says otherwise: BFGS relaxes the defect's forms to 0.015 eV/Å or for 150 steps, whichever comes first. A band starts with 5 to 9 images between its ends, and has springs of 1 eV/Å² and the improved tangent. FIRE moves it to 0.3 eV/Å or for 25 steps, and then, with its top image climbing and looser limits for the others, to 0.04 eV/Å or for 80 steps. A band that passes a resting place is split there. A top image that hasn't settled is then moved on its own, by BFGS. A hop is given up if its ends relax to other places, if over 0.12 eV/Å is left on its top image, or if an atom jumps over 2.2 Å between images. In a larger cell BFGS relaxes each form and saddle to 0.01 eV/Å or for 110 steps, with a saddle kept from moving along its band. Any band still running 120 minutes into the search is stopped, and so is any relaxation at 180 minutes. Within one search, any second potential only recalculates the energies, with no atom moved, and its figures aren't given here."]}, "run_times": {"this_calculation": ["The learned potential PET-MAD, relaxations and nudged elastic bands for an interstitial's hops (65 atoms, at least 15 paths, minima and saddles relaxed again with 321 atoms): 2.1 h on 16 vCPUs (AMD EPYC).", "The learned potential PET-OMat, relaxations and nudged elastic bands for an interstitial's hops (65 atoms, at least 19 paths, minima and saddles relaxed again with 321 atoms): 1.9 h on 16 vCPUs (Intel Xeon).", "Together these used 64 vCPU-hours."]}}